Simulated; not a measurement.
{"film": "amorphous Ga–Zn oxide (Ga:Zn = 5:1)", "defect": "one H in an oxygen vacancy", "method": "Plane-wave PAW DFT in VASP 6.6.1, with the potentials In_d, Ga_d_GW, Zn, O and H, at 450 eV, in a periodic amorphous cell of about 72 metal atoms, made self-consistent at the one k-point (¼, ¼, ¼). Each run begins with a rough one in PBEsol, which in a charged cell gives a BRMIX warning, as it starts from neutral atoms. Every run is a single point at a structure that r²SCAN relaxed in our DFT code, in a cell that a learned potential had quenched. A defect's structure is a minimum from a search about one site. It needn't be the lowest there, nor its charge the stable one. The cell has one defect for about 100 O, and a uniform background cancels any charge. Its O are matched to the perfect film's by the least movement, which also names any vacant site, and a distance from the defect is from the nearest of that site and its H. r²SCAN and LAK are meta-GGAs, and HSE06 is a screened hybrid. A shift is a core electron's binding energy, as XPS sees it, less its element's mean in the perfect cell. An initial-state shift has no hole, and is that of the depth of r²SCAN's 1s level, for the metals too. A shift with the hole comes from the cost in total energy of taking an electron from one atom's O 1s, In 3d, Ga 2p or Zn 2p shell and out of the cell, while the valence electrons relax, without spin, and the atoms and the other core electrons are held. That cost less the 1s level's depth is set against its mean over eight O, or two atoms of that metal, drawn at random from the perfect cell, and the difference is added to the initial-state shift. A defect's cell is aligned with the perfect one on the levels of the half of the atoms that lie furthest from the defect. The atoms described are any hydroxyl's O, the nearest metal to any H on metal and, where electrons are trapped, the nearby metal or pair of metals whose spheres gain most s electrons in r²SCAN. Beside an H, those must also match the metals that hold the electrons in our DFT code. If that leaves no O or no metal, the most changed one is added, which is that within 4 Å whose 1s level the defect moves most, up or down. In, Ga and Zn count as bonded to O within 2.65, 2.35 and 2.5 Å, and to H within 2.45, 2.2 and 2.25, and H to O within 1.3.", "film's_making": "The film is modelled by 8 cubic, periodic and stoichiometric cells of 174 atoms, with no surface and no hydrogen of their own. A learned potential cooled each from a melt, at 10 K/ps from 1,900 to 700 K, at no pressure. r²SCAN relaxed the cells to zero pressure, though a cube keeps a shear stress of about 1 GPa, and aged them: it put a vacancy (neutral, and +2) or a proton at each O, or a hydride beside each metal atom, relaxed, undid that and relaxed again, and kept any form that was over 0.04 eV lower with no O–O or metal–metal bond. A wider search can still find lower ones. A sputtered or ALD film isn't made so, and its structure may differ.", "known_errors": "An initial-state shift can have the wrong sign beside a defect: in our first 450 or so defects, r²SCAN's hole added 0.4 to 1.0 eV at a hydroxyl, and took 0.3 to 1.0 eV from a metal with trapped electrons, 0.2 ± 0.1 from a hydride's metal and 0.1 ± 0.2 from an O beside a vacancy. Beside a charged defect that was alone, with no free carriers, the shifts would be roughly 0.2 eV higher for each positive charge and lower for each negative one, which can be 100% of them, and that isn't added. The few drawn atoms leave the zero of the shifts with a hole unsure by about 0.04 eV, or 8% of a shift of 0.5 eV. In five defects' cells, a cutoff of 600 eV or four k-points moved r²SCAN's shifts by at most 0.01 eV, or 2% of their mean size. Between gases, such shifts were within about 5% of those of PySCF with all electrons, though each metal had only two or three gases. No larger cell was tried, and no second code has repeated a film.", "lab_check": "Against hydroxyls' measured O 1s shifts in eight crystalline hydroxides and oxyhydroxides, r²SCAN's were 14% (0.16 eV) off on average, mostly too small, which passes our bar of 25%. LAK's and HSE06's were 12% off. In amorphous InGaZnO₄, ZnGa₂O₄ and ZnAl₂O₄, seven separations of O 1s from a metal's line, less the same in that metal's own oxide, were 92% (0.23 eV) off in r²SCAN, which misses that bar, though the sources themselves scatter by 0.1 to 0.3 eV. The shifts of metal–metal bonds in GaSe and InSe had the right sign and were 33% too small, but are too few for a test. No shift at a vacancy or a hydride was checked.", "series": "XPS shifts: single H atoms in oxygen vacancies in amorphous Ga–Zn oxide (Ga:Zn = 5:1)", "cell": {"name": "cell 7, site 167", "atoms_with_no_defect": "Ga60 Zn12 O102", "side_Å": 12.86, "film's_density_g/cm³": 5.2}, "charge": "+1", "hydrogen_is": "H on metal", "metals_about_the_vacant_site_in_the_perfect_film": "Ga2Zn", "atoms_within_4_Å_of_the_defect_or_described_below,_by_their_numbers_in_this_cell,_xyz_in_Å": "the vacant site: 0.08 0.21 -0.20; H 173: 0.00 0.00 0.00; Ga 13: -1.54 -0.15 -0.20; Zn 60: 1.32 1.65 0.51; Ga 58: 1.41 -1.77 0.58; O 118: 2.31 -0.13 0.80; O 168: 1.05 2.17 -1.41; O 122: 0.16 -1.75 1.96; O 98: -2.24 1.54 -0.33; O 107: -1.69 -1.26 -1.74; O 87: 1.38 -2.05 -1.21; O 84: 0.16 1.70 2.18; Ga 25: 1.72 0.79 -2.45; O 76: -2.56 -1.01 1.08; O 137: 0.51 -0.43 -3.17; Ga 30: -0.12 -2.15 -2.39; Ga 6: -1.55 -1.43 2.54; Zn 70: -2.00 2.36 -1.99; O 143: 3.33 0.26 -1.82; Ga 38: 1.23 1.07 3.52", "atoms": [{"line": "O 1s of atom 168", "is": "the most changed O within 4 Å", "neighbours_(and_how_many_O_each_metal_has)": "Ga at 1.85 Å (4 O), Ga at 1.87 Å (4 O), Zn at 2.00 Å (4 O)", "from_the_defect_Å": 2.5, "in_the_perfect_film": "Ga at 1.83 Å (4 O), Ga at 1.84 Å (4 O), Zn at 2.02 Å (5 O)", "moved_from_there_Å": 0.24, "initial-state_shift_in_r²SCAN_eV": 0.5, "of_which_the_change_from_the_perfect_film_eV": 0.5, "shift_with_the_hole_eV": {"r²SCAN": 0.4, "LAK": 0.42, "HSE06": 0.42}}, {"line": "Ga 2p of atom 13", "is": "the nearest metal to an H on metal", "neighbours": "O at 1.83, 1.85 and 1.90 Å; H at 1.56 Å; nearest metal Ga at 2.94 Å", "from_the_defect_Å": 1.56, "in_the_perfect_film": "O at 1.80, 1.82, 1.83 and 1.90 Å; nearest metal Ga at 2.86 Å", "moved_from_there_Å": 0.16, "initial-state_shift_in_r²SCAN_eV": 0.15, "of_which_the_change_from_the_perfect_film_eV": 0.28, "shift_with_the_hole_eV": {"r²SCAN": 0.04, "LAK": -0.01, "HSE06": 0.02}}], "other_atoms_within_4_Å": {"columns": "the atom (and its neighbours), its distance from the defect in Å, its initial-state shift in r²SCAN, and the change in that from the perfect film, in eV", "rows": ["Zn 60 (4 O and 1 H, was 5 O) 2.03 0.60 0.67", "Ga 58 (4 O) 2.33 0.48 0.67", "O 118 (Ga2Zn) 2.45 0.08 0.37", "O 122 (Ga3) 2.64 0.32 -0.14", "O 98 (Ga2Zn) 2.68 -0.07 -0.02", "O 107 (Ga3) 2.73 0.30 0.07", "O 87 (Ga2Zn) 2.76 0.07 0.23", "O 84 (Ga2Zn) 2.77 0.32 0.26", "Ga 25 (4 O) 2.84 0.01 0.14", "O 76 (Ga3) 2.95 0.21 -0.09", "O 137 (Ga3) 3.06 0.03 0.11", "Ga 30 (5 O) 3.22 -0.24 0.06", "Ga 6 (4 O) 3.30 -0.17 -0.15", "Zn 70 (4 O) 3.49 0.54 -0.16", "O 143 (Ga2Zn) 3.63 -0.38 0.12", "Ga 38 (4 O) 3.88 0.42 0.05"]}, "initial-state_shifts_in_r²SCAN_of_the_cell's_101_O": {"mean_change_from_the_perfect_film_of_the_10_within_4_Å_eV": 0.14, "greatest_eV": {"here": 0.97, "at_the_same_sites_in_the_perfect_film": 0.88}, "number_over_+0.8_eV": {"here": 4, "at_the_same_sites_in_the_perfect_film": 3}}, "rough_addition_to_the_shifts_beside_the_defect_if_it_were_alone,_with_no_background_or_free_carriers,_as_a_point_charge_in_the_film's_calculated_static_permittivity_eV": 0.24, "mean_seconds_for_one_hole_on_16_vCPUs,_with_the_last_two_starting_from_r²SCAN's_orbitals": {"the start in PBEsol": 232, "r²SCAN": 284, "LAK": 292, "HSE06": 2572}, "run_times": ["r²SCAN ground state, with core levels and field gradients, in VASP, 2 runs (174 atoms): 576 to 826 s each on 16 vCPUs (AMD EPYC, Intel Xeon).", "single points with a core hole in r²SCAN, then LAK, then HSE06, in VASP, 2 runs (174 atoms): 2,953 to 3,813 s each on 16 vCPUs (AMD EPYC, Intel Xeon).", "LAK ground state, with core levels and field gradients, in VASP (174 atoms): 581 s on 16 vCPUs (Intel Xeon).", "HSE06 ground state, with core levels and field gradients, in VASP (174 atoms): 4,448 s on 16 vCPUs (AMD EPYC)."]}